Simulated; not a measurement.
{"formula": "ZrTiCr4", "space_group": "F-43m", "property": "plasma frequency and Fermi velocity", "method": {"name": "r²SCAN", "program": "The DFT code and BoltzTraP2 26.3.1", "known_error": "In our tests on 28 metals, its plasma frequencies missed the measured ones by 13% in the median and were mostly too high, most of all in the magnets Fe and FeSn, at 1.7 and 2.6 times the measured."}, "notes": ["BoltzTraP2 interpolated the bands from 490 irreducible k-points. The sums over the Fermi surface are at 300 K, without spin–orbit coupling, averaged over magnetic domains. The plasma frequency is Drude's, unscreened. All electrons are taken to have one mean free path λ, which isn't calculated. Correlations that make electrons heavier are left out.", "These are the figures of the magnetic order that is given, and can change much with that order.", "The remaining notes are on the crystal's structure and ground state.", "r²SCAN puts the magnetic metals Cr, Fe and Co too low in energy beside many of their compounds, so one that has been made can seem unstable, most of all where that element is among its competing phases.", "r²SCAN can give a metal moments that are too large, or that the real one lacks, and can choose the wrong order."], "caution": "The crystal's structure or ground state is in some doubt; see the notes after the results.", "values": {"plasma_frequency_eV": 1.9, "rms_fermi_velocity_1e5_m_per_s": 2.23, "resistivity_times_mean_free_path_1e-16_ohm_m2": 31.7}, "structure": {"cell": {"a": 7.118}, "sites": [["Zr", "4a", 0, 0, 0], ["Ti", "4c", 0.25, 0.25, 0.25], ["Cr", "16e", 0.6248, 0.6248, 0.6248]], "relaxed_in": "r²SCAN", "starting_structure": "a calculated one from the Alexandria database"}, "ground_state": {"method": "r²SCAN", "program": "dft", "energy_above_hull_meV_per_atom": 142, "magnetic_order": "antiferromagnetic"}, "notes_on_the_results": {"notes": ["On their own k-mesh, these sums have 0.42 states per eV and atom at the Fermi level.", "The remaining notes are on the crystal's structure and ground state.", "In its magnetic order, a distortion strains the crystal by up to 2.7% and shifts atoms by up to 0.02 Å, which is averaged out in the structure that is given."]}, "run_times": {"this_property": ["r²SCAN single point with band energies, 5 runs (12 atoms, 500 k-points, spin-polarised): from 36 s (bands at 80 k-points) to 86 s (bands at 490 k-points) on 16 vCPUs (AMD EPYC), summing to 5.3 min.", "BoltzTraP2, band interpolation and Boltzmann transport, 3 runs (12 atoms, 16 bands): from 5 s (80 irreducible k-points) to 7 s (490 irreducible k-points) on 4 vCPUs (AMD EPYC), summing to 17 s.", "Together these used 86 vCPU-minutes."]}}